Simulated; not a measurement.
{"title": "Dissociative adsorption, on bare Co(0001): H₂ dissociates at a bond to H", "sort": "dissociative adsorption", "process": "Steps of this sort occur in chemical vapour and atomic layer deposition. These molecules and this surface are one of many combinations that were calculated for comparison, and need not be a working process.", "equation": "H₂ → H* + H*", "notation": "A star marks what is bound to the surface.", "surface": "bare Co(0001)", "molecules": ["H₂, hydrogen"], "series": [{"series": "on several surfaces: H₂ dissociates at a bond to H", "what_changes": "the surface", "here": "bare Co(0001)"}, {"series": "on bare Co(0001): HY dissociates at a bond to H", "what_changes": "the molecule HY", "here": "H₂"}], "method": {"slab": "The slab was cut from the bulk crystal, with 4 atomic layers. The lowest 2 are held at the bulk's places. The cell has r²SCAN+rVV10's own lattice constants. For this record DFT relaxed all but the 32 held atoms of the slab's 64 (Co₆₄), in a periodic cell of 9.85 by 9.85 Å at 120° (0.84 nm²) that is 25 Å high.", "dft": "Plane-wave PAW DFT in our DFT code, with a cutoff of 510 eV (around which the plane waves fade out), a 3×3 mesh of k-points shifted from Γ by 0.5 and 0.5 of a step, Gaussian smearing of 0.2 eV and a dipole correction. Each gas is one molecule in a box, at the same cutoff. Structures were converged on r²SCAN+rVV10's own forces, to 0.03 eV/Å unless a doubt says otherwise, by our optimiser, in which a learned potential only chooses the next point. Each energy is then a single point with a search for lower electronic states, magnetic ones included. That search keeps the metal's magnetic order.", "search": "Paths were searched with the potential PET-OMat (PET-OMat-S 1.0, learned from PBE with spin), with D3(BJ) added. From 2 choices of reacting atoms it relaxed 203 poses with the bonds half made, tried to climb from 15 of them to saddles, and drove the bonds from 20 other starts, and found 30 paths, repeats included. The choices were of these sorts: over one Co atom; with the molecule's H brought to a Co atom bonded to nine Co, and its H to a Co atom bonded to nine Co. A second learned potential made 134 further searches for saddles and relaxed 200 poses of the adsorbed gas. 8 of the lowest paths were then tried in DFT. The record gives one that runs downhill from the gas if there is one, and otherwise the lowest, preferring those without side reactions. Each saddle has a negative curvature in DFT, and was followed down on both sides. A lower path, or another reaction altogether, may exist. Any barrier between the gas and the path's start wasn't searched for in DFT.", "zero_point_terms": "They are harmonic, from the vibrations of 3 atoms at and around the reacting bonds, with all the others held. Each is for r²SCAN+rVV10's own states, and needn't suit a method whose value is between others.", "warnings": "The optimiser's points go through the program's interface for dynamics, which can warn of a trajectory's energy whenever the search jumps to an unrelated structure. A real change of electronic state at a given structure shows against its single point, and is then listed as a doubt."}, "known_errors": ["This sort of step missed our check against measurements. Against 10 barriers from the gas to the dissociation of H₂, CH₄ and NH₃ on elemental metals, derived from experiments, r²SCAN+rVV10 was off by 0.34 eV on average (55% of their mean size), and too low in 9. Of 24 differences over 0.3 eV between those cases, r²SCAN+rVV10 had the right sign in 24, and was off by 0.26 eV (35%) on average. Most of the references are for a rigid face, where ours relaxes. That of H₂ on Ru is on the way in from the gas, where ours is a later saddle. No precursor was checked.", "In 97 random steps of this kind, searched with one potential, a second search with twice the tries found a path more than 0.1 eV lower, or one with no barrier, in 16, where barriers averaged 0.9 eV. Three slower ones hadn't ended, and neither search can find a mechanism that wasn't among its routes.", "On our structures, mostly of non-metals, VASP's single points repeated 133 of r²SCAN+rVV10's barriers to 0.008 eV on average (1% of their mean size), and 159 reaction energies to 0.012 eV (1%). A finer k-mesh moved such values by under 0.01 eV on average (under 1%), and by 0.17 eV at most.", "Energies are electronic ones, extrapolated to no smearing, with no zero-point, thermal or entropy terms and no spin–orbit coupling. They hold for this slab and coverage, and the slab's size wasn't varied for this case."], "reacting_bonds": {"site_and_mechanism": "over one Co atom", "bonds_to_break": ["H66–H65"], "pairs_that_the_search_drew_together": ["H66–Co52", "H65–Co52"]}, "outcome": "One saddle was found on the path.", "values": [{"quantity": "barrier", "definition": "The energy of the saddle less that of the path's start.", "eV": {"r²SCAN+rVV10": 0.06, "rev-vdW-DF2": 0.06, "RPBE": 0.08}, "agreement": "The slab's 2 methods with dispersion span 0.00 eV.", "zero_point_term_to_add_eV": {"r²SCAN+rVV10": -0.09}}, {"quantity": "saddle's energy from the gas", "definition": "The energy of the saddle less that of the reactants apart. It's negative where the saddle lies below the gas's level.", "eV": {"r²SCAN+rVV10": -0.27, "rev-vdW-DF2": -0.21, "RPBE": 0.06}, "zero_point_term_to_add_eV": {"r²SCAN+rVV10": -0.01}}, {"quantity": "reverse barrier", "definition": "The energy of the saddle less that of the path's end.", "eV": {"r²SCAN+rVV10": 1.01, "rev-vdW-DF2": 0.77, "RPBE": 0.77}, "agreement": "The slab's 2 methods with dispersion span 0.24 eV, or 24% of r²SCAN+rVV10's value.", "zero_point_term_to_add_eV": {"r²SCAN+rVV10": -0.1}}, {"quantity": "adsorption energy", "definition": "The energy of the path's start less that of the reactants apart. It's negative where the gas binds, before it reacts. Only places near the reacting sites were searched.", "eV": {"r²SCAN+rVV10": -0.33, "rev-vdW-DF2": -0.27, "RPBE": -0.02}, "zero_point_term_to_add_eV": {"r²SCAN+rVV10": 0.09}}, {"quantity": "reaction energy", "definition": "The energy of the path's end less that of the reactants apart. It's negative where the step releases energy. The product is the minimum in which this path ends, and may not be the lowest.", "eV": {"r²SCAN+rVV10": -1.28, "rev-vdW-DF2": -0.98, "RPBE": -0.71}, "zero_point_term_to_add_eV": {"r²SCAN+rVV10": 0.1}}], "rate_constants": {"about": "log₁₀ of rates in s⁻¹ over one saddle at one site, by harmonic transition-state theory. Each takes its method's energies, and r²SCAN+rVV10's quantum vibrations of the atoms that the zero-point terms cover, with those under 50 cm⁻¹ raised to that. The spread is that of the methods with dispersion. It isn't the whole error, since tunnelling, other paths, anharmonic motion and the other atoms' entropy are left out. None is given where a barrier is too low for the theory, or from a molecule that the method binds by under 3kT. They haven't been checked against measurements, and aren't rates of growth or etching.", "tables": [{"of": "Backwards from the path's end over the saddle.", "rates": [{"celsius": 100, "log10_per_second": {"r²SCAN+rVV10": 1.3, "rev-vdW-DF2": 4.7, "RPBE": 4.6}, "spread_in_decades": 3.4}, {"celsius": 200, "log10_per_second": {"r²SCAN+rVV10": 4.2, "rev-vdW-DF2": 6.8, "RPBE": 6.8}, "spread_in_decades": 2.6}, {"celsius": 300, "log10_per_second": {"r²SCAN+rVV10": 6.1, "rev-vdW-DF2": 8.2, "RPBE": 8.2}, "spread_in_decades": 2.1}, {"celsius": 400, "log10_per_second": {"r²SCAN+rVV10": 7.4, "rev-vdW-DF2": 9.2, "RPBE": 9.2}, "spread_in_decades": 1.8}]}]}, "notes": ["A separate search over sites and conformers found no product of this equation alone that lies more than 0.05 eV below this path's."], "states": {"about": "All of these are r²SCAN+rVV10's, unless a key names another method. An atom's number is its place in the cell, and a bonded neighbour is any atom within about 1.3 times the sum of the covalent radii, which at a saddle can be a mere contact. Energies count from the surface before the step, with any arriving gas far away. An imaginary wavenumber is from DFT's curvature along a direction that the optimiser's model gave, so its size is a lower limit. Stiff vibrations are the harmonic ones above 1300 cm⁻¹, of the atoms around the reacting bonds alone. Atoms' moments are Hirshfeld's. Where a molecule has no bound empty level, its LUMO is a state of its box. A d band's centre is taken from 10 eV below the Fermi level to 5 eV above. The dipole is the whole cell's, and is positive where its positive end is on top.", "in_order": [{"state": "the surface before the step", "is": "a minimum", "bonded_neighbours_Å": {"Co52": "9 Co at 2.39 to 2.46"}, "bader_charges_e": {"Co52": -0.02}, "moments_muB": {"cell": 114.57, "Co52": 1.8}, "work_function_eV": 5.11, "d_band_centres_from_the_fermi_level_eV": {"Co52": -1.72}, "cell's_moment_by_method_muB": {"r²SCAN+rVV10": 114.6, "rev-vdW-DF2": 106.6, "RPBE": 107.5}, "dipole_e_Å": 0.02}, {"state": "the arriving gas", "is": "a molecule of H₂", "lengths_Å": {"H66–H65": 0.74}, "stiff_vibrations_per_cm": [4432], "bonded_neighbours_Å": {"H65": "H66 0.74", "H66": "H65 0.74"}, "bader_charges_e": {"H65": 0.0, "H66": 0.0}, "homo_lumo_gap_eV": {"r²SCAN+rVV10": 10.91}}, {"state": "the path's start", "is": "a minimum", "energy_eV": -0.33, "lengths_Å": {"H66–H65": 0.87, "H66–Co52": 1.62, "H65–Co52": 1.62}, "stiff_vibrations_per_cm": [1667, 2629], "bonded_neighbours_Å": {"Co52": "H66 1.62, H65 1.62, 9 Co at 2.47 to 2.49", "H65": "H66 0.87, Co52 1.62", "H66": "H65 0.87, Co52 1.62"}, "bader_charges_e": {"Co52": -0.03, "H65": -0.04, "H66": -0.04, "sum over the atoms from the gas": -0.08}, "moments_muB": {"cell": 114.51, "Co52": 1.38, "H65": -0.02, "H66": -0.02}, "work_function_eV": 4.81, "dipole_e_Å": 0.17}, {"state": "the saddle", "is": "a saddle", "energy_eV": -0.27, "lengths_Å": {"H66–H65": 1.16, "H66–Co52": 1.51, "H65–Co52": 1.53}, "imaginary_wavenumber_per_cm": 880, "stiff_vibrations_per_cm": [1793, 1940], "bonded_neighbours_Å": {"Co52": "H66 1.51, H65 1.53, 9 Co at 2.45 to 2.48", "H65": "Co52 1.53", "H66": "Co52 1.51"}, "bader_charges_e": {"Co52": -0.07, "H65": -0.11, "H66": -0.09, "sum over the atoms from the gas": -0.2}, "moments_muB": {"cell": 114.32, "Co52": 1.12, "H65": -0.02, "H66": -0.03}, "work_function_eV": 4.9, "dipole_e_Å": 0.12}, {"state": "the path's end", "is": "a minimum", "energy_eV": -1.28, "lengths_Å": {"H66–H65": 2.58, "H66–Co52": 1.75, "H65–Co52": 1.75}, "bonded_neighbours_Å": {"Co52": "H65 1.75, H66 1.75, 9 Co at 2.46 to 2.48", "H65": "Co63 1.72, Co52 1.75, Co51 1.76", "H66": "Co53 1.73, Co52 1.75, Co56 1.76"}, "bader_charges_e": {"Co52": 0.18, "H65": -0.35, "H66": -0.35, "sum over the atoms from the gas": -0.71}, "moments_muB": {"cell": 114.72, "Co52": 1.73, "H65": 0.0, "H66": 0.0}, "work_function_eV": 5.08, "dipole_e_Å": 0.04, "other_bonds_since_the_reactants": "Co51–H65, Co53–H66, Co56–H66 and Co63–H65 formed"}]}, "structures": {"about": "Positions in Å of the reacting groups and the atoms that hold them, with the vacuum along +z. The slab is periodic in its plane, so two bonded atoms may be printed a cell apart. The minima and saddles are r²SCAN+rVV10's.", "the path's start": "Co51 -1.23 4.97 11.98; Co52 -2.47 7.12 12.13; Co53 -1.23 9.25 11.99; Co56 0.02 7.11 11.98; Co63 -3.71 4.97 11.99; H65 -2.55 6.66 13.68; H66 -2.36 7.52 13.69", "the saddle": "Co51 -1.23 4.98 12.00; Co52 -2.46 7.12 12.08; Co53 -1.24 9.24 12.00; Co56 0.01 7.11 11.98; Co63 -3.70 4.98 12.01; H65 -2.50 6.31 13.38; H66 -2.32 7.45 13.55", "the path's end": "Co51 -1.23 4.96 12.03; Co52 -2.46 7.11 12.10; Co53 -1.24 9.25 12.02; Co56 0.02 7.12 12.03; Co63 -3.70 4.98 12.02; H65 -2.50 5.64 13.05; H66 -1.20 7.87 13.05"}, "run_times": ["search for the step's paths with the learned potential PET-OMat and D3(BJ) (66 atoms): 997 s on 16 vCPUs (Intel Xeon).", "first guesses at the step's saddles with the learned potential PET-OMat and D3(BJ) (66 atoms): 63 s on 16 vCPUs (Intel Xeon).", "searches for saddles and their ends with a learned potential, and not DFT, 3 runs (66 atoms): 6 to 87 s each on one shared H100.", "turning groups about their bonds, with no energies: 3 s on 4 vCPUs (AMD EPYC).", "relaxations with a learned potential, and not DFT, 2 runs (66 atoms): 8 to 25 s each on one shared H100.", "checks of the proposed structures with the learned potential PET-OMat and D3(BJ), 2 runs (66 atoms): 13 to 26 s each on 8 vCPUs (AMD EPYC, Intel Xeon).", "r²SCAN+rVV10 relaxation in our DFT code, with the learned potential PET-OMat choosing the steps, 8 runs (64 to 66 atoms): 394 to 2,026 s each on 16 vCPUs (AMD EPYC, Intel Xeon).", "r²SCAN+rVV10 single point in our DFT code, with a search for lower electronic states, 11 runs (64 to 66 atoms): 307 to 1,975 s each on 16 vCPUs (AMD EPYC, Intel Xeon, Intel Xeon 6975P-C).", "r²SCAN+rVV10 relaxation of a molecule in our DFT code, with the learned potential PET-MAD choosing the steps (2 atoms): 11 s on 8 vCPUs (AMD EPYC).", "r²SCAN+rVV10 single point of a molecule in our DFT code, with a search for lower electronic states (2 atoms): 13 s on 8 vCPUs (AMD EPYC).", "r²SCAN+rVV10 search for saddles and their ends in our DFT code, with the learned potential PET-OMat choosing the steps (66 atoms): 7,775 s on 16 vCPUs (AMD EPYC).", "search for the lowest product with the learned potential PET-OMat and D3(BJ) (66 atoms): 98 s on 16 vCPUs (AMD EPYC).", "rev-vdW-DF2 single point of a molecule in our DFT code, with a search for lower electronic states (2 atoms): 9 s on 8 vCPUs (AMD EPYC).", "RPBE single point of a molecule in our DFT code, with a search for lower electronic states (2 atoms): 5 s on 8 vCPUs (AMD EPYC).", "rev-vdW-DF2 single point in our DFT code, with a search for lower electronic states (64 atoms): 199 s on 16 vCPUs (AMD EPYC).", "RPBE single point in our DFT code, with a search for lower electronic states (64 atoms): 207 s on 16 vCPUs (AMD EPYC).", "rev-vdW-DF2 single points on 3 structures in our DFT code, with a search for lower electronic states (66 atoms): 888 s on 16 vCPUs (Intel Xeon).", "RPBE single points on 3 structures in our DFT code, with a search for lower electronic states (66 atoms): 708 s on 16 vCPUs (AMD EPYC).", "r²SCAN+rVV10 force constants by finite differences in our DFT code, 4 runs (64 to 66 atoms): 663 to 1,322 s each on 16 vCPUs (AMD EPYC, Intel Xeon).", "r²SCAN+rVV10 force constants by finite differences in our DFT code (2 atoms): 19 s on 8 vCPUs (AMD EPYC)."]}